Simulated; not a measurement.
{"formula": "MgZn2V3O8", "space_group": "C2/m", "property": "band gap and magnetic moments under pressure", "method": {"name": "r²SCAN+U (U = 1 eV on V), from cells of slightly less and more volume with the shape and atoms relaxed, at 0 K", "program": "dft", "known_error": "In our tests of r²SCAN on nine mostly stiff crystals without moments, the gap's dE/d ln V was on average 1.0 eV from the measured one and its dE/dP 7 meV per GPa, though a soft crystal's error per GPa can be many times that, and those tests say nothing of a magnet's slopes."}, "notes": ["The remaining notes are on the crystal's structure and ground state.", "In our tests on oxides, the gap in r²SCAN with a U missed measured ones by 0.5 eV on average, and was about as often too wide as too narrow.", "r²SCAN+U can choose the wrong magnetic order, or give one to a crystal that really has none."], "caution": "Some of these results are doubtful; see the notes after them.", "structure": {"cell": {"a": 10.107, "b": 5.939, "c": 5.987, "beta": 125.23}, "sites": [["Mg", "2a", 0, 0, 0], ["Zn", "4i", 0.3755, 0, 0.1328], ["V", "2c", 0, 0, 0.5], ["V", "4f", 0.25, 0.25, 0.5], ["O", "4i", 0.2352, 0, 0.7264], ["O", "4i", 0.246, 0, 0.2777], ["O", "8j", 0.0103, 0.2279, 0.2699]], "relaxed_in": "r²SCAN+U (U = 1 eV on V)", "starting_structure": "a calculated one from the Materials Project"}, "values": {"gap_slope_with_pressure_meV_per_GPa": null, "gap_slope_with_log_volume_eV": null, "least_direct_gap_slope_with_log_volume_eV": null, "log_moment_slope_with_log_volume": 0.16, "hydrostatic_bulk_modulus_GPa": 178}, "ground_state": {"method": "r²SCAN+U", "program": "dft", "energy_above_hull_meV_per_atom": 0, "band_gap_eV": 0.64, "magnetic_order": "antiferromagnetic"}, "notes_on_the_results": {"notes": ["With 2% less and more volume (steps of 0.02 in ln V), and the shape and atoms relaxed, in the same magnetic order, the pressure changes by +3.71 and −3.42 GPa, which is a bulk modulus of 178 GPa. Each 1% of volume changes a by 0.37%, b by 0.33% and c by 0.32%, and the angles too.", "The r²SCAN+U gap changes by −24 meV when squeezed and by +7 meV when stretched. Those make no single slope. The squeezed side alone gives a dE/d ln V of 1.22 eV and the stretched side 0.35, and neither counts as a result.", "The least direct gap changes by −26 meV when squeezed and by +8 meV when stretched. Those make no single slope. The squeezed side alone gives a dE/d ln V of 1.32 eV and the stretched side 0.40, and neither counts as a result.", "The integral of the spin density's size, which is 0.37 μB per atom, changes by −0.31% when squeezed and by +0.34% when stretched, so d ln m/d ln V is 0.16.", "The remaining notes are on the crystal's structure and ground state.", "The crystal's relaxation began in space group P-1 with 14 atoms in the primitive cell, and ended within 0.03 Å of the higher symmetry of space group C2/m.", "In its magnetic order, a distortion shifts atoms by up to 0.03 Å, which is averaged out in the structure that is given."]}, "run_times": {"this_property": ["r²SCAN+U relaxation in a fixed cell, 11 runs (28 atoms, 140 k-points, spin-polarised): from 69 s (1 step) to 4.4 min (7 steps) on 16 vCPUs (AMD EPYC), summing to 38 min.", "r²SCAN+U single point with band energies, 3 runs (28 atoms, 140 k-points, bands at 38 k-points, spin-polarised): 62 to 98 s each on 16 vCPUs (AMD EPYC), summing to 3.9 min.", "Together these used 11 vCPU-hours."]}}